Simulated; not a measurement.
{"formula": "BaAgScS3", "space_group": "Pnma", "property": "relaxed structure and formation energy", "method": {"name": "r²SCAN", "program": "dft", "known_error": "On compounds other than oxides and halides in our tests, it missed measured formation enthalpies by 0.06 eV per atom and volumes by 1.6% on average. Its competing phases and elements may have used any of our builds. Put on one zero, their energies agreed within 0.13 meV per atom in nine of ten, but about one magnetic run in fifty ended in another state."}, "notes": ["A learned potential took the relaxation's first steps, and DFT finished it. No distortion of lower symmetry was looked for, except any that an order of spins or orbitals brings, so the crystal may be unstable against one.", "The hull is built from a list of measured and predicted phases of these elements, in the same method. Most of those were relaxed by a learned potential and then loosely by DFT, which in a few left the potential's cell as it was.", "In our tests the cohesive energies of 22 transition metals missed by 0.4 eV per atom on average, and a compound carries its elements' errors in proportion.", "A label such as S1 counts that element's sites, in the structure's order.", "Our list of phases has no other structure of this formula, so none was compared.", "r²SCAN puts Cu's and Ag's filled d levels too high, so such a compound's gap is typically 0.6 to 1.1 eV too narrow, and can close."], "structure": {"cell": {"a": 13.721, "b": 4.006, "c": 10.132}, "sites": [["Ag", "4c", 0.0047, 0.25, 0.0959], ["Ba", "4c", 0.2651, 0.25, 0.5464], ["Sc", "4c", 0.4837, 0.25, 0.838], ["S", "4c", 0.1073, 0.25, 0.8612], ["S", "4c", 0.136, 0.25, 0.2666], ["S", "4c", 0.4097, 0.25, 0.0684]], "relaxed_in": "r²SCAN", "before_relaxation": {"source": "a calculated one from the Open Quantum Materials Database", "space_group": "Pnma", "cell": {"a": 13.749, "b": 4.015, "c": 10.179}, "sites": [["Ag", "4c", 0.0059, 0.25, 0.0983], ["Ba", "4c", 0.2655, 0.25, 0.5468], ["Sc", "4c", 0.483, 0.25, 0.8381], ["S", "4c", 0.1073, 0.25, 0.8605], ["S", "4c", 0.1378, 0.25, 0.2679], ["S", "4c", 0.4101, 0.25, 0.069]]}}, "values": {"formation_energy_eV_per_atom": -1.782, "energy_above_hull_meV_per_atom": 22, "cohesive_energy_eV_per_atom": 4.75, "band_gap_eV": 1.26, "gap_is_direct": true, "least_direct_gap_eV": 1.26, "density_g_per_cm3": 4.61, "volume_Å3_per_atom": 23.21, "magnetic_order": "none", "dimensions_of_bonding": 3, "is_polar": false, "nearest_neighbours_Å": {"Ag–S": 2.5, "Sc–S": 2.55, "Ba–S": 3.13}, "neighbours": {"Ag": "4 S (1 at 2.50, 2 at 2.56 and 1 at 2.76 Å), 2 Ag at 2.79 Å and 2 Sc at 3.17 Å [AgS₄ tetrahedron, uneven bonds, angles 103 to 117°]", "Ba": "8 S (7 at 3.13 to 3.34 and 1 at 3.86 Å) and 3 Ag (1 at 3.59 and 2 at 3.77 Å)", "Sc": "6 S at 2.55 to 2.69 Å and 2 Ag at 3.17 Å [ScS₆ octahedron, angles 83 to 101°]", "S1": "3 Ag (2 at 2.56 and 1 at 2.76 Å), 1 Sc at 2.64 Å and 3 Ba (2 at 3.26 and 1 at 3.86 Å)", "S2": "1 Ag at 2.50 Å, 2 Sc at 2.69 Å and 3 Ba (2 at 3.29 and 1 at 3.34 Å)", "S3": "3 Sc (1 at 2.55 and 2 at 2.66 Å) and 2 Ba at 3.13 Å"}, "shortest_distances_of_other_pairs_Å": {"Sc–Sc": 3.87}, "lowest_mixture_of_other_formulas": [{"formula": "BaAgSc3S6", "space_group": "Pnma", "share_of_atoms": 0.458, "formation_energy_eV_per_atom": -2.01, "structure_is_from": "the Materials Project"}, {"formula": "BaAg2S2", "space_group": "R-3", "share_of_atoms": 0.312, "formation_energy_eV_per_atom": -1.079, "structure_is_from": "our own calculations"}, {"formula": "Ba3Sc2S6", "space_group": "R-3c", "share_of_atoms": 0.229, "formation_energy_eV_per_atom": -2.383, "structure_is_from": "our own calculations"}], "energy_above_that_mixture_meV_per_atom": 22}, "notes_on_the_results": {"notes": ["Through its 4 S, Ag shares edges with 2 Ag, 3 Ba and 2 Sc, and corners with 2 Ag (Ag–S–Ag 103°), 6 Ba and 1 Sc. Through its 8 S, Ba shares faces with 2 Ba and 1 Sc, edges with 3 Ag, 4 Ba and 3 Sc, and corners with 6 Ag and 6 Sc. Through its 6 S, Sc shares a face with 1 Ba, edges with 2 Ag, 3 Ba and 4 Sc, and corners with 1 Ag and 6 Ba.", "The formation energy is relative to fcc Ag, bcc Ba, hcp Sc (ferromagnetic in r²SCAN, unlike the real metal; the moments lower that metal by about 40 meV per Sc atom) and orthorhombic S₈.", "The BaAg₂S₂ in the mixture lies 27 meV per atom below a measured form, which is in space group P-3m1 (COD 1509711).", "No moments survive from a start with parallel spins.", "The band gap is direct, at Γ."]}, "run_times": {"relaxation_and_ground_state": ["The learned potential PET-MAD, first guess at the structure, which DFT may not use (24 atoms): 14 s on 4 vCPUs (AMD EPYC).", "r²SCAN single point (24 atoms, 20 k-points, spin-polarised): 29 s on 4 vCPUs (AMD EPYC).", "r²SCAN single point (24 atoms, 72 k-points): 11 s on 16 vCPUs (AMD EPYC).", "r²SCAN relaxation (24 atoms, 20 k-points, 6 steps): 15 s on 16 vCPUs (AMD EPYC).", "r²SCAN single point with band energies (24 atoms, 20 k-points, bands at 42 k-points): 14 s on 16 vCPUs (AMD EPYC).", "r²SCAN single point with band energies (24 atoms, 20 k-points, bands at 4 k-points): 20 s on 4 vCPUs (AMD EPYC).", "Together these used 15 vCPU-minutes."]}}